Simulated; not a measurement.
{"formula": "HfTiS6", "space_group": "Pm", "property": "phonon spectrum", "method": {"name": "harmonic phonons by finite displacements in r²SCAN+rVV10", "program": "The DFT code for the forces and phonopy 4.13 for the interpolation, with our own scripts for the force constants and sums", "known_error": "In our tests of r²SCAN on insulators without moments, the highest optical frequency at Γ, without any longitudinal shift, was typically 1.3% from the measured one (91 crystals) and the entropy at 298 K 1.2% (62), with nine in ten within about 6 and 4%, but one soft polar mode was 30% too low."}, "notes": ["The force constants are from frozen waves at 8 distinct wavevectors, on a superlattice that is at least 7 Å across.", "The LO–TO splitting is from Born charges and ε∞ found by perturbation theory with r²SCAN.", "The optical frequencies at Γ are without the shift of the longitudinal modes.", "The sums over the modes are given whether or not the crystal survives to each temperature, and leave out anharmonicity and thermal expansion.", "An instability between the calculated wavevectors could be missed, as could a weak one to a uniform strain.", "The Debye temperature is that of a Debye spectrum with the same mean frequency, and can lie far from the usual one, which rests on the sound waves.", "The dispersion's lines are in the reciprocal axes of the conventional cell, and run from Γ up to the wave that doubles the primitive cell. A point with * is interpolated, which is least sure for the lowest branches, and can make a real mode imaginary. At ζ = 0 the longitudinal modes have their shift for that direction. On a superlattice under 10 Å across, a low mode with * can be off by half or more, as one was in our test of HfVGe.", "Wavevectors q are in the reciprocal axes of the conventional cell.", "The values leave out spin–orbit coupling."], "caution": "Some of these results are doubtful; see the notes after them.", "structure": {"cell": {"a": 5.057, "b": 3.504, "c": 8.9, "beta": 97.42}, "sites": [["Hf", "1a", 0, 0, 0], ["Ti", "1b", 0.4307, 0.5, 0.693], ["S", "1a", 0.1906, 0, 0.5274], ["S", "1a", 0.4762, 0, 0.8937], ["S", "1a", 0.5918, 0, 0.525], ["S", "1b", 0.2493, 0.5, 0.1775], ["S", "1b", 0.8384, 0.5, 0.1812], ["S", "1b", 0.952, 0.5, 0.7899]], "relaxed_in": "r²SCAN+rVV10", "starting_structure": "a calculated one from the Open Quantum Materials Database"}, "values": {"has_imaginary_modes": false, "highest_frequency_cm-1": 579, "optical_frequencies_at_gamma_cm-1": [74, 83, 96, 100, 121, 122, 154, 212, 215, 217, 238, 263, 263, 268, 295, 304, 324, 338, 376, 523, 573], "highest_longitudinal_frequency_at_gamma_cm-1": 575, "frequencies_at_zone_boundary_cm-1": {"q = (0, 0, 1/2)": [19, 27, 45, 74, 77, 96, 101, 121, 121, 144, 213, 216, 217, 239, 263, 264, 269, 297, 304, 324, 338, 383, 525, 575], "q = (1/2, 0, 0)": [61, 74, 87, 93, 103, 119, 137, 154, 159, 163, 211, 212, 238, 246, 256, 257, 275, 287, 304, 334, 354, 361, 534, 579], "q = (1/2, 0, 1/2)": [62, 73, 88, 90, 103, 126, 140, 154, 158, 160, 210, 212, 238, 247, 256, 257, 274, 284, 304, 334, 354, 362, 534, 579], "q = (0, 1/2, 0)": [72, 93, 94, 100, 139, 154, 174, 195, 209, 217, 238, 249, 252, 261, 272, 281, 282, 294, 303, 317, 337, 347, 514, 560], "q = (0, 1/2, 1/2)": [72, 93, 95, 100, 142, 154, 170, 194, 210, 218, 239, 248, 252, 259, 272, 282, 282, 294, 303, 317, 337, 347, 514, 560], "q = (1/2, 1/2, 0)": [96, 119, 139, 152, 156, 169, 171, 190, 211, 223, 231, 259, 266, 272, 274, 279, 282, 283, 314, 327, 341, 342, 524, 567], "q = (1/2, 1/2, 1/2)": [96, 119, 139, 150, 156, 170, 172, 191, 211, 224, 231, 258, 264, 272, 276, 279, 282, 283, 314, 327, 341, 342, 524, 567]}, "dispersion_cm-1": {"(ζ, 0, 0)": {"ζ = 0": [0, 0, 0, 74, 83, 97, 100, 121, 122, 153, 212, 217, 227, 238, 263, 264, 269, 295, 313, 330, 338, 376, 524, 573], "ζ = 1/8*": [18, 21, 41, 76, 95, 100, 105, 126, 127, 152, 212, 217, 229, 238, 262, 263, 272, 294, 311, 329, 341, 375, 525, 574], "ζ = 1/4*": [41, 41, 74, 82, 101, 114, 122, 137, 139, 151, 212, 215, 234, 238, 260, 261, 279, 290, 307, 330, 345, 371, 529, 576], "ζ = 3/8*": [56, 62, 86, 91, 103, 120, 132, 150, 152, 158, 211, 213, 238, 241, 258, 258, 281, 285, 304, 333, 350, 365, 532, 578], "ζ = 1/2": [61, 74, 87, 93, 103, 119, 137, 154, 159, 163, 211, 212, 238, 246, 256, 257, 275, 287, 304, 334, 354, 361, 534, 579]}, "(0, ζ, 0)": {"ζ = 0": [0, 0, 0, 74, 83, 96, 101, 121, 122, 153, 213, 215, 226, 240, 263, 268, 295, 304, 324, 335, 338, 376, 523, 573], "ζ = 1/8*": [23, 31, 74, 78, 92, 102, 125, 132, 149, 152, 221, 222, 239, 246, 260, 265, 293, 300, 321, 330, 344, 368, 522, 571], "ζ = 1/4*": [58, 65, 86, 91, 112, 126, 147, 169, 170, 199, 233, 237, 249, 254, 260, 265, 289, 294, 314, 320, 347, 354, 519, 566], "ζ = 3/8*": [73, 88, 89, 96, 135, 137, 163, 196, 199, 225, 240, 240, 251, 255, 267, 276, 280, 299, 307, 312, 340, 350, 516, 562], "ζ = 1/2": [72, 93, 94, 100, 139, 154, 174, 195, 209, 217, 238, 249, 252, 261, 272, 281, 282, 294, 303, 317, 337, 347, 514, 560]}, "(0, 0, ζ)": {"ζ = 0": [0, 0, 0, 74, 83, 96, 100, 121, 122, 154, 212, 215, 217, 238, 263, 264, 271, 295, 304, 324, 338, 383, 525, 575], "ζ = 1/8*": [7, 10, 16, 74, 82, 97, 100, 121, 122, 152, 212, 215, 217, 239, 263, 264, 271, 295, 304, 324, 338, 383, 525, 575], "ζ = 1/4*": [13, 19, 31, 74, 80, 98, 99, 121, 121, 149, 213, 215, 217, 239, 263, 264, 270, 296, 304, 324, 338, 383, 525, 575], "ζ = 3/8*": [18, 25, 41, 74, 78, 97, 100, 121, 121, 146, 213, 216, 217, 239, 263, 264, 270, 297, 304, 324, 338, 383, 525, 575], "ζ = 1/2": [19, 27, 45, 74, 77, 96, 101, 121, 121, 144, 213, 216, 217, 239, 263, 264, 269, 297, 304, 324, 338, 383, 525, 575]}}, "density_of_states": {"bin_width_cm-1": 40, "percent_of_modes": [1, 5, 12, 14, 6, 12, 18, 12, 11, 1, 0, 0, 1, 3, 4]}, "mean_frequency_cm-1": 242, "mean_frequency_by_element_cm-1": {"Hf": 136, "Ti": 248, "S": 258}, "debye_temperature_of_the_mean_frequency_K": 464, "widest_gap_cm-1": 131, "branch_groups": [{"branches": 22, "range_cm-1": [0, 383], "kinetic_energy_percent": {"S": 73, "Hf": 14, "Ti": 14}}, {"branches": 1, "range_cm-1": [514, 534], "kinetic_energy_percent": {"S": 100}}, {"branches": 1, "range_cm-1": [560, 579], "kinetic_energy_percent": {"S": 99}}], "zero_point_energy_meV_per_atom": 45.0, "vibrational_free_energy_meV_per_atom": {"50 K": 45, "100 K": 42, "200 K": 29, "298 K": 6, "600 K": -104, "1000 K": -309}, "vibrational_entropy_J_per_K_mol_atoms": {"50 K": 2.0, "100 K": 7.3, "200 K": 18.1, "298 K": 26.4, "600 K": 42.6, "1000 K": 55.0}, "isochoric_heat_capacity_J_per_K_mol_atoms": {"50 K": 4.3, "100 K": 11.5, "200 K": 19.2, "298 K": 21.9, "600 K": 24.1, "1000 K": 24.6}, "isochoric_specific_heat_at_298_K_J_per_g_K": 0.418, "mean_on_site_force_constant_N_per_m": {"Hf": 257, "Ti": 196, "S": 157}, "rms_displacement_along_one_axis_at_298_K_Å": {"Hf": 0.078, "Ti": 0.082, "S": 0.098}, "rms_displacement_along_one_axis_at_0_K_Å": {"Hf": 0.031, "Ti": 0.043, "S": 0.052}, "rms_displacement_by_axis_at_298_K_Å": {"Hf": {"a": 0.085, "b": 0.063, "c": 0.083}, "Ti": {"a": 0.092, "b": 0.069, "c": 0.085}, "S": {"a": 0.094, "b": 0.099, "c": 0.1}}}, "ground_state": {"method": "r²SCAN+rVV10", "program": "dft", "energy_above_hull_meV_per_atom": 11, "magnetic_order": "none"}, "notes_on_the_results": {"notes": ["The zone's boundary is listed only where a wave doubles the cell. The softest mode there has 46% of its kinetic energy on Hf, 43% on S and 11% on Ti, and moves the atoms mostly along a.", "The displacements are rough, since they rest on long waves that slide layers, chains or molecules past one another.", "The remaining notes are on the crystal's structure and ground state.", "At its size, the gap in r²SCAN+rVV10 is typically 20 to 40% too narrow, by our tests, and can be under half the real one."]}, "run_times": {"this_property": ["r²SCAN+rVV10 single point, 129 runs: from 9 s (8 atoms, 384 k-points) to 41 s (16 atoms, 192 k-points) on 16 vCPUs, summing to 49 min.", "r²SCAN DFPT permittivity and Born charges with their ground state (8 atoms, 150 k-points, 702-point k-mesh for the density and further k-points of its own for the field's response): 65 s on 16 vCPUs (AMD EPYC).", "phonopy, phonon spectrum and thermal properties from given force constants (8 atoms): 2 s on 4 vCPUs (Intel Xeon).", "phonopy, phonon density of states from given force constants (8 atoms): 2 s on 4 vCPUs (Intel Xeon).", "phonopy, phonon dispersion from given force constants (8 atoms): 1 s on 4 vCPUs (Intel Xeon).", "Together these used 13 vCPU-hours."]}}